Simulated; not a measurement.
{"material": "amorphous SiO₂/largely crystalline HfO₂ with an oxide layer of 75% Sr and 25% Ho", "family": "dipole layers between amorphous silica and largely crystalline hafnia", "design": {"dopant": "Sr", "codopant": "Ho", "share": 25}, "added_cations_1e14_per_cm2": {"Ho": 1.81, "Sr": 5.44}, "method": "Learned potentials made this structure. NEP89 quenched the two films, and PET-MAD relaxed them, and then, with every mass set to 25 u, melted the middle of the stack at 5000 K, held it at 3200 K for 4.5 ps, cooled it to 1400 K in 9 ps and then to 100 K, and relaxed it. r²SCAN in our DFT code at 500 eV (PAW, Γ point, dipole correction) then relaxed it for up to 12 steps, towards 0.12 eV/Å. Atoms tagged 0 stayed where the potentials put them, and those tagged 2 moved as one body. The undoped stacks' and crystalline oxides' values were calculated beforehand in our DFT code, with the same PAW files. A threshold shift is the vacuum step of a blank, which is the same stack with a layer of HfO₂, less this stack's. The learned potential is poor for open 4f shells, so it melted Y in place of Ho, and only the DFT relaxation tells the two apart. There Ho is trivalent, with its 4f electrons held in the core, so their levels are left out of the gap.", "check_against_measurements": "This method missed its check: for six elements, differences between mean shifts were 0.32 V off, where 0.25 was allowed and predicting no change gives 0.44. That supports a large change's direction, and not its size. The other quantities are unchecked. No measured shift was compared for Ho. Measured with Sr alone, in other stacks: the most negative of five caps of unknown dose (Kirsch et al., Applied Physics Letters, 2008), whose shifts were 0.25 to 0.6 V in size (Sivasubramani et al., VLSI Symposium 2007).", "limits": "There is no silicon channel, gate metal or fixed charge, and the layer was put at the interface by hand. The potentials have no explicit long-range electrostatics. PET-MAD's energies favour large dipoles more than r²SCAN's do, so it probably exaggerates differences between layers. The slab's free faces can set its gap. The melt's height is fixed by an assumed volume for each oxide, which the added thickness mostly repeats.", "note": "This is one small glass. Its step scatters from glass to glass by 0.6 to 1.2 V, depending on the layer, so only the mean of many is a prediction. A state's shares are as our DFT code divides it among the atoms, and another division would give other shares.", "caution": "Some of these results are doubtful; see the notes after them.", "zero_of_the_shifts": "The blank only adds HfO₂ to HfO₂, which should shift nothing, yet its vacuum step lies 0.26 ± 0.05 V from that of the stack with no layer, for an unknown cause. So the zero of these shifts is unsure by about that much, and those from the blank were mostly more negative than the measured ones.", "threshold_shift_of_all_cells_V": {"mean": -0.954, "standard_error": 0.081, "cells": 128, "mean_from_the_stack_with_no_layer": -0.689}, "r2SCAN": {"vacuum_step_hafnia_less_silica_eV": -0.44, "slab_gap_eV": 4.512, "highest_filled_state_shares": {"Si": 0.0, "O": 0.95, "Hf": 0.05, "Sr": 0.0, "Ho": 0.0}, "lowest_empty_state_shares": {"Si": 0.07, "O": 0.57, "Hf": 0.29, "Sr": 0.05, "Ho": 0.01}, "threshold_shift_V": -1.702, "largest_force_left_eV_per_angstrom": 0.098, "dopants": {"Ho": {"effective_coordination_number": 5.39, "oxygen_bond_angstrom": 2.253, "share_of_its_oxygens_on_Si": 0.55, "share_of_its_oxygens_on_Hf": 0.64}, "Sr": {"effective_coordination_number": 5.42, "oxygen_bond_angstrom": 2.572, "share_of_its_oxygens_on_Si": 0.46, "share_of_its_oxygens_on_Hf": 0.64}}, "Si_O_Si_bridges": 42, "oxygens_on_one_Si": 12, "O_O_bonds": 0}, "structure_from_the_learned_potentials": {"cell_angstrom": [10.5, 10.5, 29.0], "elements": "Si Si O O O Si O Si Si O O Si O O Si O O O O O O Si O O Si Si Si Si O O O Si O O O O Si O Si O O O O O Si O O O Si O O Si O Si O O Si O O O Si O Si O O O O O Si O Si O Hf O Hf O O O O O O O O O Hf Hf Hf Hf O O O O O O O Hf Hf Hf O O O O O Hf Hf O O O O Hf O Hf O O O Hf O Hf Hf O Hf O O Hf O O O O Hf Hf Hf O Hf O O O O O Hf O Hf O O O O O O O O Sr Ho O Sr Sr Sr O Sr O Ho Sr O", "tags": "11010011101110000100101101000010011000100000001101111100010111110011101111111111112121212122211211222122222122221212212212121221212111212111122211111111111111111", "positions_angstrom": [[7.586, 5.136, 12.766], [5.751, 7.533, 9.409], [6.332, 1.3, 5.094], [2.338, 4.816, 12.809], [5.314, 8.679, 8.302], [4.929, 1.329, 5.948], [6.899, 2.707, 15.155], [7.684, 3.199, 10.237], [5.049, 1.419, 10.748], [9.841, 3.925, 6.821], [6.258, 2.342, 10.131], [7.431, 7.695, 16.573], [8.667, 4.199, 13.659], [1.359, 10.039, 5.341], [8.41, 9.022, 7.288], [3.289, 8.158, 5.521], [5.456, 6.79, 6.317], [7.507, 4.343, 11.333], [3.045, 9.826, 7.534], [9.927, 9.384, 6.859], [4.504, 6.642, 9.926], [8.284, 3.799, 7.283], [1.638, 2.134, 13.177], [3.668, 2.116, 11.321], [10.483, 0.13, 5.986], [9.815, 7.344, 12.295], [7.74, 1.018, 5.868], [6.879, 6.454, 7.012], [4.402, 2.863, 6.028], [0.426, 1.409, 6.856], [1.02, 1.367, 10.84], [3.821, 6.833, 6.3], [3.861, 0.31, 5.258], [6.153, 5.173, 13.407], [9.015, 2.272, 10.512], [8.003, 7.577, 6.683], [0.567, 2.962, 7.247], [3.082, 6.84, 7.778], [0.108, 2.624, 10.36], [7.867, 2.301, 6.855], [8.279, 9.181, 8.88], [9.19, 0.723, 5.115], [6.716, 6.516, 8.631], [3.444, 5.372, 5.674], [4.472, 10.071, 8.307], [1.948, 3.514, 6.673], [6.862, 10.008, 13.959], [0.425, 3.928, 11.275], [2.856, 9.693, 5.904], [8.468, 6.491, 12.657], [8.178, 1.612, 13.113], [3.435, 5.805, 9.001], [6.588, 8.204, 10.628], [7.192, 0.37, 12.673], [8.104, 3.951, 8.875], [0.556, 2.949, 8.866], [3.469, 4.04, 6.623], [10.297, 8.292, 13.486], [7.447, 10.14, 6.65], [7.376, 7.837, 18.235], [8.243, 2.772, 14.291], [4.527, 0.18, 9.822], [1.503, 5.161, 11.477], [0.554, 6.418, 11.816], [3.98, 4.497, 8.128], [5.157, 0.792, 7.482], [2.289, 5.382, 10.056], [8.0, 10.214, 11.429], [2.279, 1.348, 11.925], [7.414, 4.981, 6.587], [8.069, 8.915, 10.456], [9.366, 8.124, 10.933], [7.745, 1.594, 19.618], [4.423, 0.935, 15.112], [7.518, 6.533, 19.837], [3.622, 2.479, 17.784], [0.715, 2.888, 17.95], [9.975, 0.487, 18.841], [2.706, 5.318, 18.925], [1.186, 5.271, 16.07], [5.806, 5.47, 19.389], [9.216, 7.933, 20.106], [2.401, 9.542, 23.897], [5.936, 2.438, 20.109], [2.399, 2.857, 22.372], [2.922, 1.088, 16.379], [5.899, 8.106, 22.377], [9.889, 1.485, 16.935], [4.149, 6.703, 21.891], [5.808, 7.951, 20.289], [9.401, 9.538, 23.902], [7.649, 9.225, 22.085], [2.399, 1.481, 23.844], [8.621, 5.325, 18.896], [4.241, 7.693, 18.135], [4.151, 0.192, 23.469], [2.465, 4.209, 17.206], [9.246, 9.102, 18.344], [2.4, 6.732, 23.847], [0.65, 9.225, 22.081], [0.652, 6.704, 21.89], [9.627, 2.435, 15.092], [0.649, 3.975, 22.079], [5.9, 2.858, 22.372], [7.651, 0.191, 23.47], [2.397, 4.29, 23.898], [7.648, 6.705, 21.891], [6.167, 8.815, 16.416], [4.148, 1.454, 21.888], [7.65, 5.441, 23.47], [0.652, 1.453, 21.886], [9.4, 2.857, 22.371], [9.39, 2.629, 20.292], [5.901, 4.286, 23.901], [9.001, 7.879, 16.42], [4.149, 5.441, 23.472], [7.651, 1.453, 21.887], [5.79, 9.304, 18.669], [0.65, 5.441, 23.469], [9.4, 6.728, 23.844], [2.489, 9.157, 18.641], [4.15, 3.976, 22.084], [2.097, 0.587, 18.891], [9.4, 8.107, 22.376], [2.514, 7.824, 20.22], [4.153, 9.228, 22.08], [9.4, 1.477, 23.84], [3.09, 9.595, 16.806], [2.401, 8.108, 22.374], [4.108, 6.45, 19.802], [0.651, 0.192, 23.468], [8.092, 2.292, 17.785], [4.128, 1.551, 19.545], [7.552, 10.118, 19.352], [5.899, 9.535, 23.906], [0.656, 8.413, 18.083], [9.4, 4.288, 23.899], [2.512, 2.704, 20.296], [4.639, 6.985, 16.228], [4.193, 10.028, 19.643], [0.747, 1.893, 19.718], [5.901, 1.476, 23.839], [7.65, 3.976, 22.082], [5.897, 6.727, 23.847], [3.52, 7.568, 14.835], [6.655, 6.378, 16.086], [2.474, 3.001, 15.525], [8.666, 10.425, 16.654], [4.192, 5.076, 16.446], [4.428, 3.634, 13.971], [6.526, 0.611, 15.972], [5.601, 0.723, 17.962], [4.346, 9.433, 13.546], [0.072, 0.184, 13.581], [6.71, 4.243, 17.445], [2.51, 10.345, 12.39], [0.934, 7.678, 15.6], [5.712, 0.82, 12.117], [0.918, 3.866, 14.289], [0.418, 6.152, 19.502], [0.956, 0.625, 15.942]]}, "structure_after_r2SCAN": {"cell_angstrom": [10.5, 10.5, 29.0], "elements": "Si Si O O O Si O Si Si O O Si O O Si O O O O O O Si O O Si Si Si Si O O O Si O O O O Si O Si O O O O O Si O O O Si O O Si O Si O O Si O O O Si O Si O O O O O Si O Si O Hf O Hf O O O O O O O O O Hf Hf Hf Hf O O O O O O O Hf Hf Hf O O O O O Hf Hf O O O O Hf O Hf O O O Hf O Hf Hf O Hf O O Hf O O O O Hf Hf Hf O Hf O O O O O Hf O Hf O O O O O O O O Sr Ho O Sr Sr Sr O Sr O Ho Sr O", "tags": "11010011101110000100101101000010011000100000001101111100010111110011101111111111112121212122211211222122222122221212212212121221212111212111122211111111111111111", "positions_angstrom": [[7.656, 4.945, 12.849], [5.731, 7.522, 9.4], [6.332, 1.3, 5.094], [2.317, 4.698, 12.844], [5.314, 8.679, 8.302], [4.929, 1.329, 5.948], [7.04, 2.35, 15.146], [7.762, 3.134, 10.226], [5.123, 1.377, 10.755], [9.841, 3.925, 6.821], [6.309, 2.318, 10.132], [7.729, 7.261, 16.434], [8.732, 4.013, 13.747], [1.359, 10.039, 5.341], [8.41, 9.022, 7.288], [3.289, 8.158, 5.521], [5.456, 6.79, 6.317], [7.684, 4.232, 11.374], [3.045, 9.826, 7.534], [9.927, 9.384, 6.859], [4.49, 6.627, 9.917], [8.284, 3.799, 7.283], [1.68, 1.935, 13.093], [3.734, 2.043, 11.331], [10.483, 0.13, 5.986], [9.799, 7.16, 12.303], [7.74, 1.018, 5.868], [6.879, 6.454, 7.012], [4.402, 2.863, 6.028], [0.426, 1.409, 6.856], [1.118, 1.224, 10.724], [3.821, 6.833, 6.3], [3.861, 0.31, 5.258], [6.191, 4.892, 13.416], [9.063, 2.152, 10.425], [8.003, 7.577, 6.683], [0.567, 2.962, 7.247], [3.082, 6.84, 7.778], [0.164, 2.486, 10.334], [7.867, 2.301, 6.855], [8.279, 9.181, 8.88], [9.19, 0.723, 5.115], [6.716, 6.516, 8.631], [3.444, 5.372, 5.674], [4.472, 10.071, 8.307], [1.948, 3.514, 6.673], [6.988, 9.803, 13.837], [0.484, 3.739, 11.298], [2.856, 9.693, 5.904], [8.471, 6.349, 12.807], [8.323, 1.459, 13.06], [3.414, 5.786, 9.009], [6.559, 8.186, 10.627], [7.292, 0.263, 12.619], [8.104, 3.951, 8.875], [0.556, 2.949, 8.866], [3.469, 4.04, 6.623], [10.409, 8.103, 13.436], [7.447, 10.14, 6.65], [7.652, 7.348, 18.097], [8.385, 2.537, 14.301], [4.575, 0.155, 9.823], [1.503, 5.011, 11.494], [0.49, 6.231, 11.735], [3.98, 4.497, 8.128], [5.157, 0.792, 7.482], [2.307, 5.303, 10.077], [8.08, 10.152, 11.352], [2.354, 1.188, 11.846], [7.414, 4.981, 6.587], [8.07, 8.826, 10.437], [9.273, 7.921, 10.947], [8.008, 1.091, 19.532], [4.598, 0.534, 15.097], [7.814, 6.04, 19.707], [3.904, 2.04, 17.683], [0.981, 2.414, 17.849], [10.255, -0.005, 18.685], [3.013, 4.814, 18.863], [1.48, 4.928, 16.087], [6.095, 4.994, 19.26], [9.494, 7.425, 19.972], [2.686, 8.982, 23.775], [6.207, 1.927, 20.016], [2.684, 2.297, 22.25], [3.067, 0.658, 16.331], [6.184, 7.546, 22.256], [10.08, 1.065, 16.838], [4.434, 6.143, 21.77], [6.094, 7.447, 20.156], [9.686, 8.978, 23.78], [7.934, 8.665, 21.963], [2.684, 0.921, 23.722], [8.906, 4.837, 18.755], [4.517, 7.224, 17.951], [4.436, -0.368, 23.347], [2.778, 3.781, 17.124], [9.525, 8.619, 18.229], [2.685, 6.172, 23.725], [0.935, 8.665, 21.96], [0.937, 6.144, 21.769], [9.78, 2.178, 15.072], [0.934, 3.415, 21.957], [6.184, 2.298, 22.25], [7.936, -0.369, 23.348], [2.682, 3.73, 23.776], [7.933, 6.145, 21.769], [6.461, 8.378, 16.283], [4.433, 0.894, 21.766], [7.935, 4.881, 23.349], [0.937, 0.893, 21.764], [9.685, 2.297, 22.25], [9.672, 2.097, 20.172], [6.186, 3.726, 23.779], [9.301, 7.479, 16.315], [4.434, 4.881, 23.351], [7.936, 0.893, 21.765], [6.078, 8.803, 18.554], [0.935, 4.881, 23.348], [9.685, 6.168, 23.723], [2.781, 8.659, 18.49], [4.435, 3.416, 21.962], [2.394, 0.109, 18.67], [9.685, 7.547, 22.254], [2.8, 7.322, 20.083], [4.438, 8.668, 21.958], [9.685, 0.917, 23.718], [3.202, 9.112, 16.605], [2.686, 7.548, 22.253], [4.405, 5.982, 19.676], [0.936, -0.368, 23.346], [8.305, 1.828, 17.702], [4.412, 1.04, 19.428], [7.835, 9.622, 19.235], [6.184, 8.975, 23.784], [0.932, 7.94, 17.991], [9.685, 3.728, 23.777], [2.79, 2.158, 20.18], [4.961, 6.532, 16.023], [4.457, 9.512, 19.518], [1.028, 1.385, 19.586], [6.186, 0.916, 23.717], [7.935, 3.416, 21.96], [6.182, 6.167, 23.725], [3.843, 7.174, 14.667], [6.986, 5.934, 15.937], [2.635, 2.581, 15.447], [8.867, 10.023, 16.504], [4.469, 4.63, 16.295], [4.585, 3.218, 13.952], [6.742, 0.215, 15.911], [5.855, 0.229, 17.889], [4.481, 9.173, 13.447], [0.169, -0.044, 13.495], [6.97, 3.793, 17.341], [2.648, 10.189, 12.284], [1.26, 7.398, 15.474], [5.812, 0.782, 12.118], [1.079, 3.599, 14.332], [0.712, 5.662, 19.343], [1.118, 0.224, 15.775]]}, "notes_on_the_results": {"known_limit": "Where our DFT code holds a lanthanide's 4f shell in the core, it uses pslibrary's PAW files with an added f projector. That projector was set by agreement with VASP, so a repeat in VASP isn't wholly independent. "}, "run_times": ["melt and quench of 2 cells with the learned potential PET-MAD, 64 runs (161 atoms): 2,515 to 6,656 s each on 4 vCPUs (AMD EPYC, Intel Xeon).", "r²SCAN relaxation in our DFT code, 128 runs (161 atoms): 128 to 1,848 s each on 16 vCPUs (AMD EPYC, Intel Xeon).", "HSE06 single point in our DFT code, 4 runs (161 atoms): 502 to 836 s each on 16 vCPUs (AMD EPYC, Intel Xeon)."]}